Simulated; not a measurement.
{"formula": "Ca13Y6F43", "space_group": "R3", "property": "relaxed structure and formation energy", "method": {"name": "r²SCAN", "program": "dft", "known_error": "On oxides and halides in our tests, it missed measured formation enthalpies by 0.07 eV per atom and volumes by 1% on average. Its competing phases and elements may have used any of our builds. Put on one zero, their energies agreed within 0.13 meV per atom in nine of ten, but about one magnetic run in fifty ended in another state."}, "notes": ["The hull is built from a list of measured and predicted phases of these elements, in the same method. Most of those were relaxed by a learned potential and then loosely by DFT, which in a few left the potential's cell as it was.", "In our tests the cohesive energies of 22 transition metals missed by 0.4 eV per atom on average, and a compound carries its elements' errors in proportion.", "A label such as Ca1 counts that element's sites, in the structure's order.", "The formation energy is relative to fcc Ca, hcp Y (ferromagnetic in r²SCAN, unlike the real metal; the moments lower that metal by about 40 meV per Y atom) and F₂ molecules.", "Our list of phases has no other structure of this formula, so none was compared.", "r²SCAN can choose the wrong magnetic order, or give one to a crystal that really has none."], "caution": "Some of these results are doubtful; see the notes after them.", "values": {"formation_energy_eV_per_atom": -4.29, "energy_above_hull_meV_per_atom": 20, "cohesive_energy_eV_per_atom": 5.74, "band_gap_eV": 1.04, "gap_is_direct": false, "least_direct_gap_eV": 1.84, "density_g_per_cm3": 3.94, "volume_Å3_per_atom": 12.73, "magnetic_order": "ferromagnetic", "kind_of_order_is_decided_in_this_method": false, "net_moment_μB_per_formula_unit": 1.0, "dimensions_of_bonding": 3, "is_polar": true, "nearest_neighbours_Å": {"Y–F": 2.21, "Ca–F": 2.28}, "neighbours": {"Ca1": "9 F (3 at 2.41, 3 at 2.45 and 3 at 2.49 Å)", "Ca2": "10 F at 2.31 to 2.89 Å", "Ca3 and Ca5": "8 F at 2.28 to 2.45 Å [CaF₈ cube]", "Ca4": "10 F (8 at 2.35 to 2.51 and 2 at 2.88 to 3.05 Å) [1 more F at 3.66 Å]", "Y1": "8 F at 2.24 to 2.38 Å", "Y2": "9 F at 2.21 to 2.46 Å", "F1": "3 Y at 2.46 Å", "F2 and F10": "2 Y at 2.22 to 2.28 Å and 2 Ca (1 at 2.49 to 2.65 and 1 at 2.89 to 3.05 Å)", "F3, F7, F9 and F14": "1 Y at 2.30 to 2.34 Å and 3 Ca at 2.34 to 2.51 Å", "F4, F6 and F13": "3 Ca at 2.28 to 2.50 Å and 1 Y at 2.34 to 2.38 Å", "F5 and F8": "4 Ca at 2.35 to 2.48 Å", "F11": "2 Y at 2.25 and 2.26 Å and 1 Ca at 2.37 Å", "F12": "3 Ca (1 at 2.29, 1 at 2.31 and 1 at 2.45 Å) and 1 Y at 2.33 Å", "F15": "2 Y at 2.21 and 2.24 Å (137° apart) and 2 Ca at 2.80 and 2.88 Å"}, "shortest_distances_of_other_pairs_Å": {"Ca–Y": 3.6, "Ca–Ca": 3.83, "Y–Y": 3.96}, "lowest_mixture_of_other_formulas": [{"formula": "CaF2", "space_group": "Fm-3m", "share_of_atoms": 0.629, "formation_energy_eV_per_atom": -4.245, "structure_is_from": "the Materials Project"}, {"formula": "YF3", "space_group": "Pnma", "share_of_atoms": 0.366, "formation_energy_eV_per_atom": -4.486, "structure_is_from": "the Materials Project"}, {"formula": "Y", "share_of_atoms": 0.005}], "energy_above_that_mixture_meV_per_atom": 20}, "structure": {"cell": {"a": 16.846, "c": 9.632}, "sites": [["Ca", "3a", 0, 0, 0], ["Ca", "9b", 0.0316, 0.7593, 0.3083], ["Ca", "9b", 0.0685, 0.5063, 0.6332], ["Ca", "9b", 0.093, 0.3931, 0.2991], ["Ca", "9b", 0.1728, 0.7688, 0.6323], ["Y", "9b", 0.0163, 0.8725, 0.6458], ["Y", "9b", 0.1431, 0.0161, 0.2882], ["F", "3a", 0, 0, 0.3826], ["F", "9b", 0.013, 0.9067, 0.1893], ["F", "9b", 0.0173, 0.8825, 0.8842], ["F", "9b", 0.0293, 0.7466, 0.5611], ["F", "9b", 0.0377, 0.7573, 0.0515], ["F", "9b", 0.0633, 0.5137, 0.3888], ["F", "9b", 0.0648, 0.5012, 0.8776], ["F", "9b", 0.085, 0.3814, 0.5439], ["F", "9b", 0.0853, 0.3869, 0.0384], ["F", "9b", 0.0869, 0.1921, 0.4554], ["F", "9b", 0.1299, 0.0153, 0.6994], ["F", "9b", 0.1518, 0.019, 0.0465], ["F", "9b", 0.1633, 0.7665, 0.3927], ["F", "9b", 0.1779, 0.7752, 0.8817], ["F", "9b", 0.1909, 0.1138, 0.4637]], "relaxed_in": "r²SCAN", "before_relaxation": {"source": "a calculated one from the Materials Project", "space_group": "R3", "cell": {"a": 17.087, "c": 9.772}, "sites": [["Ca", "3a", 0, 0, 0], ["Ca", "9b", 0.0323, 0.7585, 0.3052], ["Ca", "9b", 0.0684, 0.5061, 0.6334], ["Ca", "9b", 0.0929, 0.3927, 0.3008], ["Ca", "9b", 0.1731, 0.7692, 0.6322], ["Y", "9b", 0.0165, 0.8719, 0.6449], ["Y", "9b", 0.1427, 0.0161, 0.289], ["F", "3a", 0, 0, 0.3812], ["F", "9b", 0.013, 0.9064, 0.1906], ["F", "9b", 0.0176, 0.8808, 0.8842], ["F", "9b", 0.0296, 0.747, 0.5607], ["F", "9b", 0.0374, 0.7564, 0.0514], ["F", "9b", 0.0636, 0.5124, 0.3872], ["F", "9b", 0.065, 0.5007, 0.8768], ["F", "9b", 0.085, 0.3817, 0.5444], ["F", "9b", 0.085, 0.3871, 0.038], ["F", "9b", 0.0873, 0.1913, 0.4544], ["F", "9b", 0.1252, 0.0147, 0.7019], ["F", "9b", 0.1511, 0.0191, 0.0464], ["F", "9b", 0.1643, 0.7675, 0.3921], ["F", "9b", 0.1779, 0.7755, 0.8821], ["F", "9b", 0.1905, 0.1117, 0.4658]]}}, "notes_on_the_results": {"notes": ["DFT reaches this structure both by itself and after a learned potential has taken the relaxation's first steps. No distortion of lower symmetry was looked for, except any that an order of spins or orbitals brings, so the crystal may be unstable against one.", "Through its 8 to 10 F, each Ca shares faces with 0 to 3 Y, edges with 6 to 9 Ca and 0 to 3 Y, and corners with 0 to 3 Ca and 0 to 3 Y. Through its 8 F, Y1 shares faces with 3 Ca, edges with 4 Ca, and corners with 1 Ca and 4 Y. Through its 9 F, Y2 shares faces with 4 Ca, edges with 4 Ca and 2 Y, and corners with 2 Y.", "The magnetic order is undecided, since no order with opposed spins was tried.", "The band gap runs from the top of the valence bands at the zone-boundary point k = (0, 1, 0.5) in the majority spin to the bottom of the conduction bands at Γ in the other. The least direct gap within one spin lies at a point near k = (0, 1, 0.07). Here k is in the reciprocal axes of the conventional cell.", "Where a spin is spread over several atoms, as here, the gap in r²SCAN was typically about half of HSE06's in our tests."]}, "run_times": {"relaxation_and_ground_state": ["The learned potential PET-MAD, first guess at the structure, which DFT may not use (62 atoms): 16 s on 4 vCPUs (AMD EPYC).", "r²SCAN single point, 2 runs (62 atoms, 3×3×3 k-mesh, spin-polarised): 35 s each on 16 vCPUs (AMD EPYC).", "r²SCAN single point, 8 runs (62 atoms): from 24 s (2×2×2 k-mesh, spin-polarised, light settings) to 5.5 min (5×5×5 k-mesh) on 4 vCPUs, summing to 15 min.", "r²SCAN single point (62 atoms, 5×5×5 k-mesh): 4 s on one H100 GPU.", "r²SCAN relaxation, 4 runs (62 atoms): from 34 s (3×3×3 k-mesh, 7 steps) to 80 s (4×4×4 k-mesh, 8 steps) on 16 vCPUs, summing to 3.3 min.", "r²SCAN relaxation, 2 runs (62 atoms, 3×3×3 k-mesh, spin-polarised): 6 s (5 steps) and 7 s (6 steps) on one H100 GPU.", "r²SCAN single point with band energies, 3 runs (62 atoms, 4×4×4 k-mesh, spin-polarised): from 2.1 min (bands at 26 k-points) to 2.3 min (bands at 19 k-points) on 16 vCPUs, summing to 6.6 min.", "Together these used 4.0 vCPU-hours and 17 s of an H100."]}}